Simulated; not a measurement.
{"formula": "BaScNi4P4", "space_group": "P4/mmm", "property": "Bader charges", "method": {"name": "r²SCAN, with Bader's analysis of the density", "program": "our DFT code", "known_error": "In our tests on over 100 crystals, our DFT code's and VASP's mean charges of an element differed by 0.01 e in the median, and by about 0.3 e at most, in perchlorates, where our DFT code's match a calculation with all the electrons."}, "notes": ["Sites are numbered by element in the order of the structure's list, and are given only where an element's atoms differ by 0.05 e or more.", "A Bader charge is not an oxidation state: in a salt it's usually smaller, and in an alloy it also counts how the atoms share the space.", "Our own script averages the atoms' charges, and gives any maximum of the density on a bond between two like atoms of a non-metal or metalloid to those atoms.", "Electrons between the atoms, as in an electride, count as an atom's unless the density has a maximum there."], "values": {"mean_charges_e": {"Ba": 1.31, "Sc": 1.62, "Ni": 0.03, "P": -0.76}, "charges_of_unlike_sites_e": {"P1": -0.69, "P2": -0.83}, "mean_basin_volumes_Å3": {"Ba": 24.6, "Sc": 10.7, "Ni": 11.7, "P": 18.3}}, "structure": {"cell": {"a": 3.801, "c": 10.766}, "sites": [["Ba", "1a", 0, 0, 0], ["Sc", "1d", 0.5, 0.5, 0.5], ["Ni", "4i", 0, 0.5, 0.2909], ["P", "2g", 0, 0, 0.3968], ["P", "2h", 0.5, 0.5, 0.1805]], "relaxed_in": "r²SCAN", "starting_structure": "a calculated one, made by putting other elements into a structure from the Materials Project or the Crystallography Open Database and relaxing it with the learned potential PET-OMat"}, "ground_state": {"method": "r²SCAN", "program": "our DFT code", "energy_above_hull_meV_per_atom": 27, "magnetic_order": "none"}, "run_times": {"this_property": ["Our DFT code, r²SCAN single point with Bader charges (10 atoms, 588 k-points): 37 s on 4 vCPUs (AMD EPYC)."]}}